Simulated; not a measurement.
{"formula": "ZnInGeAs3", "space_group": "Cm", "property": "point defect", "of": {"defect": "In on Zn's site"}, "method": {"name": "HSE06 supercell at one k-point, with the atoms held where r²SCAN+rVV10 left them after a search in PBEsol, and corrected for its size", "program": "VASP 6.6.1, with our DFT code for the band gap and the permittivities, and pydefect 0.10.1 for the correction", "known_error": "This sort of defect wasn't checked systematically, but donors' levels deeper than 0.1 eV were 0.3 eV from measured ones on average, and anion vacancies' 0.5 eV; those tests had no host whose gap r²SCAN closes."}, "notes": ["Charges from +1 to −1 were calculated, in a supercell of 48 atoms whose images lie 10.0 Å apart. There, at one mean-value k-point, away from Γ, VASP relaxed ten defect structures with PBEsol, and then, with r²SCAN+rVV10, the best at each charge that the defect held. A relaxation stops, often at its first step in the second functional, once it is predicted to gain under 4 meV more in the first or 8 meV in the second, and that gain is counted. One that runs out of steps may have up to 50 meV left. The size correction (after Kumagai and Oba) uses a static permittivity of 14.4 to 15.1 by axis, from our DFT code's perturbation theory with r²SCAN. That functional gives this crystal next to no gap, so the permittivity is a rough one, from a coarse k-mesh that avoids the points of high symmetry.", "A shallow level's depth isn't the hybrid's own, since the model takes its mass and permittivity from the study in r²SCAN."], "caution": "Some of these results are doubtful; see the notes after them.", "values": {"host_band_gap_eV": 0.3, "stable_charges": [1, 0], "further_charges_may_be_stable": true, "transition_levels": [{"charges": "+1/0", "above_valence_band_eV": 0.3, "below_conduction_band_eV": 0.0, "kind": "shallow donor"}]}, "structure": {"cell": {"a": 13.531, "b": 4.082, "c": 5.804, "beta": 115.29}, "sites": [["Zn", "2a", 0, 0, 0], ["In", "2a", 0.3321, 0, 0.3172], ["Ge", "2a", 0.662, 0, 0.6373], ["As", "2a", 0.1545, 0, 0.8793], ["As", "2a", 0.5065, 0, 0.229], ["As", "2a", 0.8328, 0, 0.5982]], "relaxed_in": "r²SCAN+rVV10", "starting_structure": "a calculated one from the Alexandria database"}, "ground_state": {"method": "r²SCAN+rVV10", "program": "our DFT code", "energy_above_hull_meV_per_atom": 26, "magnetic_order": "none"}, "notes_on_the_results": {"notes": ["VASP then ran HSE06 on two of the defect's structures and on the perfect cell, with the atoms held. Those are the states that were stable in r²SCAN or might become so, and the hybrid hasn't tested any other charge. The valence-band top is the perfect cell's highest level, moved by r²SCAN's step from its k-point to the true top, and the gap of 0.3 eV is HSE06's by our DFT code.", "As the Fermi level rises through the gap, the defect's charge goes from +1 to 0. (+1/0) is shallow: no deeper state of its electron was found, and a hydrogen-like model with a calculated band mass of 0.069 free-electron masses binds it by under 0.01 eV. No negative state was found to be stable in the gap.", "Counting from the valence-band top, the study from r²SCAN+rVV10's energies, in the same gap, has (+1/0) shallow, under 0.01 eV from the conduction-band bottom by a hydrogen-like model.", "At a charge of +1, it has 4 As at 2.57 to 2.61 Å, where Zn had 4 As at 2.42 to 2.47 Å.", "At a charge of −1 the extra electrons spread widely from each of the search's usual starting structures that settled in PBEsol, whose conduction band lies too low. A DX centre isn't ruled out.", "With so narrow a gap in r²SCAN the bands are far from parabolic, so the band mass is rough, and so is a shallow level's depth. Only the nearest neighbours are listed, so longer bonds may be left out.", "In r²SCAN+rVV10 the crystal's bands meet or nearly do, so its step to the valence-band top is rough.", "The remaining notes are on the crystal's structure and ground state.", "The ground state's bands, in r²SCAN+rVV10, touch or overlap only slightly, and that functional can close a real gap."]}, "run_times": {"this_property": ["Our DFT code, r²SCAN single point, 2 runs (6 atoms): 9 s (64 k-points) and 33 s (576 k-points) on 4 vCPUs.", "Our DFT code, r²SCAN single point with band energies, 2 runs (6 atoms, 320 k-points): 16 s (bands at 414 k-points) and 26 s (bands at 1,353 k-points) on 16 vCPUs (AMD EPYC).", "Our DFT code, r²SCAN single point with band energies, 2 runs (6 atoms): 9 s (135 k-points, bands at 4 k-points) and 12 s (320 k-points, bands at 15 k-points) on 4 vCPUs (AMD EPYC).", "Our DFT code, HSE06 single point with band energies, 4 runs (6 atoms, 135 k-points): from 96 s (bands at 4 k-points) to 2.7 min (bands at 6 k-points) on 16 vCPUs (AMD EPYC), summing to 9.1 min.", "Our DFT code, r²SCAN DFPT permittivity and Born charges with their ground state (6 atoms, 72 k-points): 81 s on 16 vCPUs (AMD EPYC).", "Our DFT code, r²SCAN DFPT Γ-point phonons with their ground state (6 atoms, 72 k-points): 6.0 min on 16 vCPUs (AMD EPYC).", "pydefect, finite-size charge corrections, 11 runs: 2 s each on 4 vCPUs, summing to 22 s.", "Its runs, timed or not, include those on the perfect crystal, and the semilocal search for the defect's structures."]}}